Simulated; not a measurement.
{"material": "amorphous Ta₅₇Nb₄₃ oxide", "family": "optical oxide films and glasses", "design": {"base": "Ta", "second": "Nb", "second_percent": 43, "third": null, "third_percent": 0, "fourth": null, "fourth_percent": 0}, "nominal_atomic_percent": {"Nb": 12.29, "O": 71.43, "Ta": 16.29}, "method": "One cell of this glass, which learned potentials quenched from the melt and DFT then relaxed. One cell's values scatter about the glass's. Springs kept the hot anions from pairing. So fast a quench leaves more disorder than a real glass has, and the composition may really crystallise or unmix. VASP then calculated the cells in r²SCAN+rVV10 at one k-point, without spin. A cell counts as relaxed if no force is over 0.15 eV/Å. A learned potential proposes how the ions follow a strain or a field, and directions in which it slides are pinned. That can leave one cell's modulus a fifth too high. The moduli are Voigt's averages, an upper bound. Neighbours are counted within 1.32 times the cation's usual distance to its three nearest anions, and their means are over the cations. The mean bond length averages each kind of bond's median. The formation energy is from the elements' crystals and molecules, whose runs had their own cutoff and k-meshes, with no correction. The electrons' responses are plain r²SCAN's. The spectrum is of independent electrons on a finer mesh, with the empty bands raised by HSE06's shift. Tauc's line is fitted where α is 30,000 to 200,000 per cm, and no gap is given where it ends well below the cells' lowest transitions. The index is at 633 nm, from ε∞ in a finite field, with that spectrum's dispersion.", "check_against_measurements": {"summary": "Against measurements on dense films and bulk glasses of oxides and oxynitrides, this method's mean error, and its root-mean-square error in a change, were: density 1% low and 5% (45 cases); Young's modulus 18% low and 21% (29 cases); index 1% high and 3% (34 cases); dielectric constant κ 3% low and 37% (76 cases); Tauc gap 13% low and 23% (31 cases, and 1 with no value). Over amorphous materials of all sorts, they were 1% high and 2% for 50 bond lengths, and 1% high and 13% for 53 coordination numbers. No formation energy or thermal conductivity was compared.", "properties": {"density": {"bar": "met", "least_change_taken_as_resolved": "12%"}, "Young's modulus": {"bar": "missed, with an error in a change of 21% (23% among films), against a bar of 11% and 64% for predicting no change", "least_change_taken_as_resolved": "26%"}, "refractive index": {"bar": "missed, with an error in a change of 4.1% among films, against a bar of 3.5% and 19% for predicting no change", "least_change_taken_as_resolved": "7%"}, "dielectric constant κ": {"bar": "missed, with an error in a change of 37% (45% among films), against a bar of 15% and 90% for predicting no change", "least_change_taken_as_resolved": "57%"}, "Tauc gap": {"bar": "missed, with an error in a change of 23%, against a bar of 9% and 39% for predicting no change", "least_change_taken_as_resolved": "26%"}, "mean bond length": {"bar": "missed, with an error in a change of 2.7% among films, against a bar of 2% and 22% for predicting no change", "least_change_taken_as_resolved": "4%"}, "mean coordination number": {"bar": "missed, with an error in a change of 13% (15% among films), against a bar of 10% and 69% for predicting no change", "least_change_taken_as_resolved": "17%"}}}, "atoms_in_the_cell": {"Nb": 12, "O": 70, "Ta": 16}, "density_g_per_cm3": 5.99, "youngs_modulus_gpa": 81.807, "mean_coordination": 5.571, "mean_bond_length_angstrom": 1.956, "formation_energy_ev_per_atom": -2.955, "static_dielectric_constant": 19.721, "refractive_index": 2.11, "tauc_gap_ev": 4.463, "bulk_modulus_gpa": 64.851, "shear_modulus_gpa": 31.714, "electronic_dielectric_constant": 4.247, "hse06_gap_between_levels_at_gamma_ev": 4.48, "failures": [], "structure_from_the_learned_potential": {"cubic_cell_side_angstrom": 11.273, "positions_angstrom": {"Nb": [[1.382, 0.549, 0.705], [7.081, 10.939, 4.879], [5.866, 3.402, 11.046], [5.587, 8.455, 2.368], [6.5, 0.72, 1.715], [1.7, 2.369, 3.244], [10.13, 4.611, 7.348], [3.215, 2.004, 6.595], [1.203, 6.121, 3.053], [5.693, 7.192, 8.291], [9.92, 10.637, 2.357], [6.609, 2.052, 8.078]], "O": [[8.165, 0.091, 1.451], [0.848, 10.483, 7.519], [5.377, 0.477, 9.04], [0.087, 1.944, 3.885], [4.644, 4.673, 0.358], [10.995, 7.208, 9.361], [7.289, 7.976, 1.582], [0.925, 5.89, 5.004], [1.857, 4.21, 3.344], [7.377, 6.713, 9.04], [9.253, 6.733, 0.159], [1.481, 2.356, 1.323], [9.815, 11.053, 8.625], [7.503, 0.43, 7.802], [8.271, 9.771, 6.098], [7.53, 4.359, 11.039], [2.33, 0.508, 2.649], [5.435, 3.223, 9.302], [2.332, 6.975, 7.547], [10.763, 0.524, 1.232], [10.803, 6.203, 2.403], [2.115, 10.088, 5.016], [4.028, 9.514, 2.952], [7.927, 3.389, 7.943], [4.034, 9.668, 9.516], [7.58, 1.972, 10.026], [6.771, 9.656, 3.58], [3.435, 0.136, 7.171], [1.68, 7.935, 3.229], [7.795, 1.504, 5.487], [1.53, 9.978, 1.24], [6.378, 4.595, 4.724], [4.687, 6.745, 9.71], [5.142, 2.205, 6.885], [9.103, 2.859, 3.247], [8.229, 5.419, 2.32], [2.283, 5.201, 10.066], [5.596, 10.387, 0.895], [6.476, 9.269, 8.366], [10.038, 3.284, 6.005], [0.711, 0.687, 10.108], [1.513, 1.868, 7.499], [4.554, 7.597, 1.017], [10.762, 8.601, 5.716], [9.48, 6.027, 6.375], [2.344, 5.977, 1.503], [10.593, 0.57, 5.989], [7.048, 7.289, 6.02], [0.092, 10.335, 3.609], [8.919, 7.633, 3.934], [4.473, 8.378, 7.154], [9.16, 8.234, 7.768], [6.906, 2.732, 1.61], [3.038, 0.555, 11.008], [2.944, 3.938, 6.742], [8.993, 0.072, 3.893], [0.606, 5.084, 7.63], [9.742, 3.251, 0.336], [5.694, 10.682, 6.039], [2.331, 7.676, 10.479], [3.675, 6.047, 5.083], [6.103, 0.832, 3.476], [10.332, 2.552, 8.744], [8.586, 9.093, 9.992], [5.321, 1.549, 0.278], [5.583, 7.143, 3.6], [9.864, 8.926, 1.684], [9.462, 5.072, 9.127], [2.902, 1.931, 4.799], [5.327, 5.747, 7.196]], "Ta": [[0.367, 10.21, 5.711], [8.337, 9.972, 8.229], [4.628, 11.045, 10.611], [1.489, 6.641, 9.216], [8.877, 7.818, 5.797], [4.724, 10.134, 7.684], [2.197, 9.804, 3.081], [9.078, 7.302, 9.668], [8.919, 3.271, 9.835], [8.516, 3.711, 1.722], [5.658, 6.069, 5.265], [3.509, 6.28, 0.069], [8.953, 7.221, 2.005], [9.533, 1.837, 4.894], [0.148, 0.828, 8.384], [2.297, 5.606, 6.235]]}}, "structure_relaxed_by_dft": {"cubic_cell_side_angstrom": 11.246, "positions_angstrom": {"Nb": [[1.385, 0.565, 0.668], [7.064, 11.073, 4.844], [5.852, 3.263, 11.09], [5.558, 8.481, 2.269], [6.465, 0.524, 1.856], [1.726, 2.377, 3.215], [10.132, 4.609, 7.364], [3.223, 1.997, 6.548], [1.184, 6.118, 3.057], [5.684, 7.13, 8.271], [9.904, 10.645, 2.351], [6.582, 2.038, 8.07]], "O": [[8.185, 0.184, 1.455], [0.872, 10.43, 7.537], [5.345, 0.438, 8.991], [0.102, 1.92, 3.846], [4.598, 4.52, 0.405], [10.983, 7.209, 9.376], [7.268, 7.954, 1.575], [0.892, 5.939, 5.014], [1.833, 4.212, 3.404], [7.358, 6.665, 9.035], [9.235, 6.71, 0.171], [1.538, 2.385, 1.292], [9.775, 11.042, 8.563], [7.445, 0.404, 7.76], [8.239, 9.745, 6.073], [7.469, 4.303, 11.009], [2.32, 0.511, 2.612], [5.388, 3.099, 9.338], [2.361, 6.984, 7.556], [10.75, 0.583, 1.254], [10.736, 6.19, 2.427], [2.137, 9.99, 5.006], [3.983, 9.55, 2.828], [7.878, 3.397, 7.958], [3.985, 9.6, 9.417], [7.581, 1.922, 10.002], [6.716, 10.038, 3.229], [3.445, 0.117, 7.063], [1.664, 7.926, 3.164], [7.82, 1.535, 5.541], [1.447, 9.966, 1.208], [6.298, 4.719, 4.59], [4.697, 6.676, 9.721], [5.141, 2.206, 6.846], [9.084, 2.885, 3.289], [8.15, 5.402, 2.302], [2.281, 5.123, 10.03], [5.613, 10.185, 0.819], [6.441, 9.208, 8.341], [10.059, 3.283, 6.016], [0.675, 0.705, 10.072], [1.554, 1.856, 7.492], [4.553, 7.41, 1.105], [10.733, 8.572, 5.707], [9.486, 6.012, 6.371], [2.296, 5.883, 1.496], [10.642, 0.598, 6.016], [7.034, 7.251, 6.147], [0.096, 10.349, 3.628], [8.813, 7.63, 3.943], [4.5, 8.312, 7.059], [9.15, 8.202, 7.772], [6.898, 2.64, 1.614], [3.038, 0.506, 10.942], [2.914, 3.936, 6.623], [8.999, 0.1, 3.927], [0.637, 5.103, 7.64], [9.712, 3.239, 0.352], [5.688, 10.596, 5.937], [2.359, 7.597, 10.494], [3.63, 6.13, 5.003], [6.145, 1.111, 3.591], [10.313, 2.581, 8.694], [8.538, 9.08, 9.971], [5.366, 1.368, 0.357], [5.644, 7.452, 3.765], [9.82, 8.923, 1.718], [9.44, 5.069, 9.122], [2.915, 1.892, 4.752], [5.242, 5.701, 7.168]], "Ta": [[0.401, 10.167, 5.718], [8.297, 9.94, 8.191], [4.626, 10.938, 10.557], [1.491, 6.602, 9.2], [8.849, 7.806, 5.807], [4.708, 10.072, 7.608], [2.161, 9.802, 3.048], [9.055, 7.289, 9.651], [8.894, 3.256, 9.833], [8.461, 3.676, 1.734], [5.603, 6.161, 5.253], [3.49, 6.138, 0.073], [8.926, 7.179, 2.019], [9.58, 1.851, 4.885], [0.139, 0.834, 8.327], [2.296, 5.638, 6.207]]}}, "run_times": ["melt and quench on the learned potential PET-MAD-S 1.6 (with VASP's single points, to correct its pressure), 3 runs (98 atoms): 5,675 to 9,633 s each on 4 vCPUs (AMD EPYC).", "r²SCAN+rVV10 relaxation in VASP, 6 runs (98 atoms): 433 to 1,427 s each on 16 vCPUs (AMD EPYC, Intel Xeon).", "r²SCAN response to a field in VASP, 4 runs (98 atoms): 1,511 to 3,569 s each on 16 vCPUs (AMD EPYC, Intel Xeon).", "r²SCAN response to a field in VASP (again, by damped steps, as the Born charges had missed their sum rule), 2 runs (98 atoms): 3,010 to 7,017 s each on 16 vCPUs (AMD EPYC, Intel Xeon).", "r²SCAN+rVV10 force constants in VASP, 4 runs (98 atoms): 522 to 755 s each on 16 vCPUs (AMD EPYC, Intel Xeon).", "r²SCAN+rVV10 elastic constants in VASP, 6 runs (98 atoms): 899 to 1,463 s each on 16 vCPUs (AMD EPYC, Intel Xeon).", "HSE06 levels in VASP, 4 runs (98 atoms): 209 to 426 s each on 16 vCPUs (AMD EPYC, Intel Xeon).", "r²SCAN optical spectrum in VASP, 4 runs (98 atoms): 503 to 1,231 s each on 16 vCPUs (AMD EPYC, Intel Xeon).", "melt and quench on the learned potential PET-MAD-S 1.6, 3 runs (98 atoms): 8,125 to 10,199 s each on 4 vCPUs (AMD EPYC)."]}